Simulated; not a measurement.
{"formula": "Ta2NbFe8Al", "space_group": "P3m1", "property": "Bader charges", "method": {"name": "r²SCAN, with Bader's analysis of the density", "program": "our DFT code", "known_error": "In our tests on over 100 crystals, our DFT code's and VASP's mean charges of an element differed by 0.01 e in the median, and by about 0.3 e at most, in perchlorates, where our DFT code's match a calculation with all the electrons."}, "notes": ["Sites are numbered by element in the order of the structure's list, and are given only where an element's atoms differ by 0.05 e or more.", "A Bader charge is not an oxidation state: in a salt it's usually smaller, and in an alloy it also counts how the atoms share the space.", "Our own script averages the atoms' charges, and gives any maximum of the density on a bond between two like atoms of a non-metal or metalloid to those atoms.", "Electrons between the atoms, as in an electride, count as an atom's unless the density has a maximum there.", "The values leave out spin–orbit coupling.", "The remaining notes are on the crystal's structure and ground state.", "r²SCAN puts the magnetic metals Cr, Fe and Co too low in energy beside many of their compounds, so one that has been made can seem unstable, most of all where that element is among its competing phases.", "r²SCAN can give a metal moments that are too large, or that the real one lacks, and can choose the wrong order."], "caution": "The crystal's structure or ground state is in some doubt; see the notes after the results.", "structure": {"cell": {"a": 4.833, "c": 7.856}, "sites": [["Ta", "1a", 0, 0, 0], ["Ta", "1b", "1/3", "2/3", 0.4918], ["Nb", "1a", 0, 0, 0.6168], ["Fe", "1c", "2/3", "1/3", 0.0579], ["Fe", "1c", "2/3", "1/3", 0.5586], ["Fe", "3d", 0.4969, 0.5031, 0.8087], ["Fe", "3d", 0.8349, 0.1651, 0.3061], ["Al", "1b", "1/3", "2/3", 0.1169]], "relaxed_in": "r²SCAN", "starting_structure": "a calculated one, made by putting other elements into a structure from the Materials Project or the Crystallography Open Database and relaxing it with the learned potential PET-OMat"}, "values": {"mean_charges_e": {"Ta": 0.84, "Nb": 0.92, "Fe": -0.45, "Al": 1.04}, "charges_of_unlike_sites_e": {"Fe1": -0.48, "Fe2": -0.38, "Fe3": -0.47, "Fe4": -0.46}, "mean_basin_volumes_Å3": {"Ta": 15.6, "Nb": 14.3, "Fe": 12.9, "Al": 10.2}}, "ground_state": {"method": "r²SCAN", "program": "our DFT code", "energy_above_hull_meV_per_atom": 41, "magnetic_order": "ferrimagnetic", "kind_of_order_is_decided_in_this_method": false}, "notes_on_the_results": {"notes": ["The remaining notes are on the crystal's structure and ground state.", "The magnetic order is undecided, since the lowest states are too close to rank with confidence."]}, "run_times": {"this_property": ["Our DFT code, r²SCAN single point with Bader charges (12 atoms, 800 k-points, spin-polarised): 67 s on 16 vCPUs (AMD EPYC)."]}}